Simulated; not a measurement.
{"material": "amorphous SiO₂/largely crystalline HfO₂ with an oxide layer of 75% Rb and 25% Ti", "family": "dipole layers between amorphous silica and largely crystalline hafnia", "design": {"dopant": "Ti", "codopant": "Rb", "share": 75}, "added_cations_1e14_per_cm2": {"Rb": 5.44, "Ti": 1.81}, "method": "Learned potentials made this structure. NEP89 quenched the two films, and PET-MAD relaxed them, and then, with every mass set to 25 u, melted the middle of the stack at 5000 K, held it at 3200 K for 4.5 ps, cooled it to 1400 K in 9 ps and then to 100 K, and relaxed it. r²SCAN at 500 eV (PAW, Γ point, dipole correction) then relaxed it for up to 12 steps, towards 0.12 eV/Å. Atoms tagged 0 stayed where the potentials put them, and those tagged 2 moved as one body. The undoped stacks' and crystalline oxides' values were calculated beforehand in the DFT code, with the same PAW files. A threshold shift is the vacuum step of a blank, which is the same stack with a layer of HfO₂, less this stack's.", "check_against_measurements": "This method missed its check: for six elements, differences between mean shifts were 0.32 V off, where 0.25 was allowed and predicting no change gives 0.44. That supports a large change's direction, and not its size. The other quantities are unchecked. No measured shift was compared for Rb. Measured with Ti alone, in other stacks: about +0.25 V for 1 nm of its oxide (Maeng et al., Applied Physics Letters 96, 082905, 2010).", "limits": "There is no silicon channel, gate metal or fixed charge, and the layer was put at the interface by hand. The potentials have no explicit long-range electrostatics. PET-MAD's energies favour large dipoles more than r²SCAN's do, so it probably exaggerates differences between layers. The slab's free faces can set its gap. The melt's height is fixed by an assumed volume for each oxide, which the added thickness mostly repeats.", "note": "This is one small glass. Its step scatters from glass to glass by 0.6 to 1.2 V, depending on the layer, so only the mean of many is a prediction. A state's shares are as the DFT code divides it among the atoms, and another division would give other shares.", "zero_of_the_shifts": "The blank only adds HfO₂ to HfO₂, which should shift nothing, yet its vacuum step lies 0.26 ± 0.05 V from that of the stack with no layer, for an unknown cause. So the zero of these shifts is unsure by about that much, and those from the blank were mostly more negative than the measured ones.", "threshold_shift_of_all_cells_V": {"mean": -1.564, "standard_error": 0.106, "cells": 126, "mean_from_the_stack_with_no_layer": -1.302}, "r2SCAN": {"vacuum_step_hafnia_less_silica_eV": 0.3, "slab_gap_eV": 3.136, "highest_filled_state_shares": {"Si": 0.03, "O": 0.93, "Hf": 0.01, "Rb": 0.03, "Ti": 0.0}, "lowest_empty_state_shares": {"Si": 0.01, "O": 0.21, "Hf": 0.01, "Rb": 0.01, "Ti": 0.76}, "threshold_shift_V": -1.566, "largest_force_left_eV_per_angstrom": 0.107, "dopants": {"Rb": {"effective_coordination_number": 4.62, "oxygen_bond_angstrom": 2.858, "share_of_its_oxygens_on_Si": 0.68, "share_of_its_oxygens_on_Hf": 0.32}, "Ti": {"effective_coordination_number": 4.29, "oxygen_bond_angstrom": 1.877, "share_of_its_oxygens_on_Si": 0.12, "share_of_its_oxygens_on_Hf": 0.62}}, "Si_O_Si_bridges": 45, "oxygens_on_one_Si": 6, "O_O_bonds": 0}, "structure_from_the_learned_potentials": {"cell_angstrom": [10.5, 10.5, 29.0], "elements": "Si O Si O O O O O O Si O O Si O O O Si O O O Si O O O Si O O O O O Si O Si Si Si Si Si Si O O O O O Si Si O O O Si O O Si O Si Si O O Si O Si O O O O Si O O O O O Si O O O O Hf O O O O Hf O O Hf O Hf Hf O O O O O Hf O Hf O Hf O Hf Hf Hf O Hf O Hf O Hf O Hf O O Hf O O Hf O Hf O O O O O O Hf Hf Hf Hf O O O O Hf O O O O O O O O O Hf O O Rb Rb O O Ti O O Ti Rb Rb Rb O Rb O O", "tags": "110101100111101110000000111110101111000111001001001010011001101110010001122221121222121211112112111212122211222112112211121112211222222211112212111111111111111", "positions_angstrom": [[9.368, 1.863, 15.688], [9.53, 3.383, 11.62], [9.562, 9.841, 6.434], [10.232, 6.932, 11.308], [8.583, 8.67, 5.826], [9.488, 2.718, 14.188], [9.604, 1.305, 9.979], [3.155, 3.699, 7.989], [9.185, 4.072, 5.729], [4.581, 3.886, 10.627], [1.663, 0.242, 9.794], [0.49, 9.443, 11.707], [8.136, 8.539, 9.454], [2.905, 9.26, 7.722], [4.078, 10.098, 10.005], [5.573, 3.676, 9.382], [2.687, 9.571, 9.297], [1.441, 1.63, 7.425], [7.373, 2.01, 5.909], [2.531, 6.176, 7.439], [7.741, 3.559, 6.36], [5.068, 5.57, 7.719], [2.299, 7.861, 5.498], [6.284, 1.317, 8.18], [1.432, 0.243, 11.422], [1.106, 3.085, 9.704], [9.777, 8.584, 9.386], [5.291, 4.619, 11.907], [7.231, 2.12, 10.386], [8.574, 0.166, 7.451], [8.195, 0.868, 10.71], [7.752, 3.458, 8.016], [4.251, 0.686, 11.353], [6.719, 2.661, 8.974], [6.619, 4.835, 12.899], [8.657, 2.627, 12.827], [7.122, 0.737, 6.924], [2.515, 6.272, 5.821], [0.587, 4.054, 7.444], [4.018, 2.364, 11.006], [9.346, 0.333, 15.348], [3.645, 5.134, 9.948], [2.121, 0.061, 5.521], [1.067, 1.28, 5.856], [8.637, 6.982, 11.919], [4.037, 5.784, 5.344], [10.129, 0.573, 5.521], [1.921, 8.212, 9.95], [3.575, 5.255, 8.273], [0.416, 9.106, 6.946], [7.867, 5.552, 12.147], [7.108, 8.424, 6.525], [7.975, 2.478, 16.353], [5.492, 5.781, 6.158], [1.964, 9.177, 6.396], [7.675, 9.977, 10.09], [5.5, 0.331, 12.206], [1.657, 3.068, 8.161], [7.347, 8.009, 8.084], [0.003, 2.455, 10.701], [7.739, 7.474, 10.597], [6.373, 9.893, 6.366], [2.863, 0.207, 12.176], [0.828, 1.658, 11.874], [0.368, 8.234, 10.564], [0.985, 2.749, 5.147], [1.237, 5.369, 5.273], [7.207, 3.319, 13.125], [6.233, 7.219, 5.892], [6.572, 4.59, 5.832], [0.334, 4.105, 5.844], [8.621, 7.865, 13.199], [9.374, 9.07, 18.131], [2.331, 8.108, 22.033], [0.568, 3.175, 23.848], [4.08, 6.995, 22.32], [5.826, 5.588, 21.834], [0.633, 1.46, 20.152], [4.075, 1.481, 20.209], [7.584, 0.368, 23.785], [5.843, 0.008, 19.655], [4.076, 3.179, 23.846], [0.575, 0.366, 23.791], [4.074, 1.744, 22.321], [9.324, 3.892, 18.201], [0.58, 6.992, 22.326], [9.349, 5.26, 19.697], [7.572, 3.178, 23.844], [5.581, 6.384, 18.126], [0.623, 6.712, 20.215], [4.422, 4.719, 16.071], [0.661, 4.176, 19.85], [9.322, 4.327, 23.421], [5.865, 3.769, 18.226], [5.867, 5.215, 19.73], [2.318, 0.331, 21.836], [9.299, 0.015, 19.726], [2.407, 1.498, 18.208], [7.641, 2.673, 18.413], [2.322, 4.327, 23.421], [2.31, 0.093, 19.691], [5.824, 2.859, 22.026], [0.554, 7.989, 18.643], [4.073, 5.618, 23.787], [0.57, 1.741, 22.319], [4.086, 8.427, 23.848], [7.635, 7.894, 18.326], [4.057, 9.475, 19.897], [5.825, 4.328, 23.415], [7.58, 8.427, 23.846], [5.831, 8.111, 22.024], [4.061, 7.979, 18.461], [7.61, 4.165, 19.97], [9.323, 5.587, 21.84], [2.339, 5.292, 19.748], [2.481, 4.053, 17.935], [9.333, 9.58, 23.417], [9.334, 8.109, 22.032], [4.072, 7.26, 16.291], [0.566, 9.426, 20.04], [7.527, 1.439, 20.128], [0.585, 8.424, 23.853], [2.255, 9.103, 18.15], [4.118, 2.685, 18.598], [0.553, 2.651, 18.364], [7.575, 1.743, 22.315], [5.833, 9.577, 23.416], [7.532, 6.703, 20.036], [5.817, 8.987, 18.146], [5.828, 0.335, 21.834], [7.571, 5.62, 23.793], [7.58, 6.994, 22.32], [4.077, 0.368, 23.789], [2.321, 2.855, 22.036], [9.329, 0.334, 21.83], [2.316, 5.583, 21.838], [9.454, 6.609, 18.197], [7.577, 9.412, 19.852], [4.058, 4.166, 20.011], [4.015, 6.761, 20.146], [0.574, 5.616, 23.798], [2.332, 9.577, 23.421], [9.374, 1.369, 18.315], [9.322, 2.862, 22.028], [5.059, 7.782, 11.504], [1.812, 3.038, 14.198], [5.68, 1.317, 18.125], [1.627, 5.56, 15.412], [5.587, 6.252, 16.088], [8.429, 1.067, 12.317], [0.245, 2.476, 16.365], [2.834, 5.543, 16.588], [0.328, 8.76, 14.618], [9.219, 5.315, 15.633], [5.574, 2.331, 15.182], [7.16, 7.214, 16.394], [7.113, 9.638, 14.455], [2.236, 6.607, 18.152], [6.178, 5.599, 14.24]]}, "structure_after_r2SCAN": {"cell_angstrom": [10.5, 10.5, 29.0], "elements": "Si O Si O O O O O O Si O O Si O O O Si O O O Si O O O Si O O O O O Si O Si Si Si Si Si Si O O O O O Si Si O O O Si O O Si O Si Si O O Si O Si O O O O Si O O O O O Si O O O O Hf O O O O Hf O O Hf O Hf Hf O O O O O Hf O Hf O Hf O Hf Hf Hf O Hf O Hf O Hf O Hf O O Hf O O Hf O Hf O O O O O O Hf Hf Hf Hf O O O O Hf O O O O O O O O O Hf O O Rb Rb O O Ti O O Ti Rb Rb Rb O Rb O O", "tags": "110101100111101110000000111110101111000111001001001010011001101110010001122221121222121211112112111212122211222112112211121112211222222211112212111111111111111", "positions_angstrom": [[9.712, 1.254, 15.435], [9.612, 3.315, 11.639], [9.562, 9.841, 6.434], [10.212, 6.796, 11.169], [8.583, 8.67, 5.826], [9.687, 2.374, 14.129], [9.587, 1.31, 9.904], [3.155, 3.699, 7.989], [9.185, 4.072, 5.729], [4.527, 3.786, 10.568], [1.649, 0.127, 9.778], [0.485, 9.288, 11.663], [8.117, 8.54, 9.452], [2.905, 9.26, 7.722], [4.075, 9.989, 10.013], [5.505, 3.611, 9.308], [2.689, 9.465, 9.304], [1.441, 1.63, 7.425], [7.373, 2.01, 5.909], [2.531, 6.176, 7.439], [7.741, 3.559, 6.36], [5.068, 5.57, 7.719], [2.299, 7.861, 5.498], [6.284, 1.317, 8.18], [1.407, 0.1, 11.401], [1.129, 3.058, 9.702], [9.751, 8.562, 9.344], [5.322, 4.33, 11.87], [7.238, 2.148, 10.377], [8.574, 0.166, 7.451], [8.188, 0.871, 10.654], [7.752, 3.458, 8.016], [4.202, 0.628, 11.298], [6.712, 2.662, 8.965], [6.686, 4.686, 12.739], [8.784, 2.496, 12.825], [7.122, 0.737, 6.924], [2.515, 6.272, 5.821], [0.587, 4.054, 7.444], [3.91, 2.267, 10.882], [9.89, -0.189, 14.855], [3.633, 5.09, 9.946], [2.121, 0.061, 5.521], [1.067, 1.28, 5.856], [8.635, 6.804, 11.817], [4.037, 5.784, 5.344], [10.129, 0.573, 5.521], [1.894, 8.096, 9.867], [3.575, 5.255, 8.273], [0.416, 9.106, 6.946], [7.824, 5.379, 11.816], [7.108, 8.424, 6.525], [8.267, 1.569, 16.17], [5.492, 5.781, 6.158], [1.964, 9.177, 6.396], [7.647, 9.995, 10.024], [5.45, 0.39, 12.192], [1.657, 3.068, 8.161], [7.347, 8.009, 8.084], [0.032, 2.388, 10.674], [7.725, 7.516, 10.618], [6.373, 9.893, 6.366], [2.843, 0.092, 12.151], [0.812, 1.522, 11.813], [0.348, 8.124, 10.481], [0.985, 2.749, 5.147], [1.237, 5.369, 5.273], [7.404, 3.282, 13.2], [6.233, 7.219, 5.892], [6.572, 4.59, 5.832], [0.334, 4.105, 5.844], [8.638, 7.52, 13.197], [9.676, 8.192, 17.964], [2.638, 7.168, 21.883], [0.875, 2.235, 23.698], [4.387, 6.055, 22.17], [6.132, 4.648, 21.684], [0.9, 0.535, 19.996], [4.388, 0.563, 20.044], [7.891, -0.572, 23.635], [6.153, -0.872, 19.518], [4.383, 2.239, 23.696], [0.881, -0.574, 23.641], [4.381, 0.804, 22.171], [9.588, 3.006, 18.054], [0.887, 6.052, 22.176], [9.652, 4.341, 19.567], [7.879, 2.238, 23.694], [5.955, 5.598, 18.009], [0.951, 5.784, 20.061], [4.904, 4.088, 15.798], [1.01, 3.264, 19.608], [9.629, 3.388, 23.271], [6.151, 2.921, 18.039], [6.168, 4.326, 19.575], [2.625, -0.609, 21.686], [9.605, -0.88, 19.574], [2.681, 0.668, 18.081], [7.908, 1.784, 18.252], [2.629, 3.387, 23.271], [2.609, -0.784, 19.549], [6.131, 1.919, 21.876], [0.862, 7.108, 18.525], [4.379, 4.679, 23.637], [0.877, 0.801, 22.169], [4.393, 7.487, 23.698], [7.924, 6.983, 18.265], [4.364, 8.585, 19.781], [6.132, 3.389, 23.265], [7.886, 7.488, 23.696], [6.137, 7.171, 21.874], [4.374, 7.132, 18.361], [7.891, 3.246, 19.813], [9.63, 4.648, 21.69], [2.678, 4.403, 19.582], [2.993, 3.254, 17.696], [9.64, 8.64, 23.267], [9.64, 7.169, 21.882], [4.365, 6.568, 16.224], [0.862, 8.517, 19.912], [7.845, 0.528, 19.957], [0.892, 7.484, 23.703], [2.556, 8.253, 18.032], [4.438, 1.807, 18.455], [0.8, 1.736, 18.209], [7.882, 0.804, 22.165], [6.14, 8.637, 23.266], [7.842, 5.768, 19.938], [6.13, 8.161, 18.007], [6.134, -0.605, 21.684], [7.878, 4.68, 23.643], [7.887, 6.054, 22.17], [4.384, -0.572, 23.639], [2.628, 1.916, 21.886], [9.635, -0.606, 21.68], [2.623, 4.643, 21.688], [9.744, 5.734, 18.119], [7.888, 8.498, 19.735], [4.372, 3.244, 19.889], [4.324, 5.837, 19.991], [0.881, 4.676, 23.648], [2.638, 8.637, 23.271], [9.671, 0.467, 18.124], [9.629, 1.922, 21.878], [5.417, 8.037, 12.184], [2.181, 2.346, 14.107], [6.018, 0.449, 17.971], [2.041, 4.815, 15.256], [5.918, 5.655, 15.907], [8.434, 0.992, 12.253], [0.555, 1.809, 16.2], [3.25, 4.769, 16.435], [0.587, 8.089, 14.354], [9.69, 4.705, 15.592], [5.861, 1.638, 14.847], [7.571, 6.434, 16.288], [7.621, 9.064, 15.258], [2.555, 5.756, 18.003], [6.24, 5.584, 13.981]]}, "run_times": ["melt and quench of 2 cells with the learned potential PET-MAD, 64 runs (159 atoms): 2,963 to 5,869 s each on 4 vCPUs (AMD EPYC, Intel Xeon).", "r²SCAN relaxation, 126 runs (159 atoms): 98 to 1,283 s each on 16 vCPUs (AMD EPYC, Intel Xeon).", "HSE06 single point, 4 runs (159 atoms): 597 to 708 s each on 16 vCPUs (AMD EPYC)."]}